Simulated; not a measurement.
{"series": "Wet etching of GeH₂(SiH₃)–SiH₃, with 4 further water molecules", "what_changes": "the etchant", "about": "These values are gathered from the members' own records, and the series may have further members that aren't given here. A pair of members is compared in the methods that have both. The methods disagree on it if two put it in opposite orders, each by more than any stated margin, and it's otherwise too close to tell if one is within that margin. Signs are counted likewise. A percentage is null where the mean size is within the margin. Agreement between methods doesn't show that they're right.", "quantities": [{"quantity": "the free-energy barrier at 25 °C, in kJ/mol, as the largest rise from the separate reactants, their complex or an intermediate", "methods_and_checks": ["Each cluster is a free molecule, whose name gives the bond that breaks after a dash, or as atoms 1 and 2 of its SMILES, and one step's rate isn't a film's etch rate. The functionals' values are def2-TZVPD single points by PySCF 2.15.1, in SMD water unless another continuum is named, on B3LYP-D4's structures, which a learned potential proposed, and with B3LYP-D4's vibrations. Any CCSD(T) is Psi4 1.11's DLPNO, with MP2's correction to the basis limit and ωB97M-V's solvation. The separate reactants are the cluster alone, and the etchant with its waters, each at 1 mol/L but for water, which is pure. Every method's barrier is along the path whose top is the lowest found by ωB97M-V, though it may start from a minimum beside that path, and every method's highest free energy is on that same path, which needn't be the lowest by the other methods. These calculations missed their check against measurements. ωB97M-V's barriers are 13 kJ/mol (17%) off on average for molecules in water, and order 49 of 53 clearly different pairs rightly, but its differences are about as far off as the measured ones are large. Against films' etch rates it's 27 kJ/mol (30%) off for Si, Ge and their compounds, and 44 (54%) too low for metals' oxides. It orders only 24 of 35 clear pairs of films rightly, and wrongly makes nitride faster than silica in dilute HF, and Ge slower than Si in H₂O₂.", {"for": ["OH⁻"], "about": "Water's own path also runs in such a bath, so a barrier above water's doesn't mean that this etchant slows the step."}, {"for": ["H₂O₂, as an oxidant", "HO₂⁻, as an oxidant"], "about": "In our oxidations by peroxides, ωB97M-V is on average 14 kJ/mol (about 12% of the barrier) above CCSD(T) at 100 highest saddles whose O–O is over 1.7 Å, by up to 49, but on average level with it at 292 shorter ones. So a barrier with a long O–O is probably too high, and its choice between two mechanisms with unlike O–O lengths is unreliable."}, {"for": ["H₂O₂, as an oxidant", "HO₂⁻, as an oxidant"], "about": "The products' complex is the lowest oxidised form that was found, which may lie further steps beyond the last saddle."}], "members": [{"member": "water", "note": "Direct. Its record lists a doubt.", "ωB97M-V": 196.8, "PBE0-D3(BJ)": 198.0, "r²SCAN-D4": 199.5, "LC-ωPBE-D3(BJ)": 209.0, "ωB97M-V in C-PCM": 216.4}, {"member": "OH⁻", "note": "Direct.", "ωB97M-V": 126.3, "PBE0-D3(BJ)": 126.4, "r²SCAN-D4": 131.6, "LC-ωPBE-D3(BJ)": 137.7, "ωB97M-V in C-PCM": 121.4}, {"member": "HF", "note": "Direct.", "ωB97M-V": 172.1, "PBE0-D3(BJ)": 173.2, "r²SCAN-D4": 164.9, "LC-ωPBE-D3(BJ)": 180.2, "ωB97M-V in C-PCM": 182.5}, {"member": "F⁻", "note": "Direct.", "ωB97M-V": 184.2, "PBE0-D3(BJ)": 189.8, "r²SCAN-D4": 188.4, "LC-ωPBE-D3(BJ)": 202.4, "ωB97M-V in C-PCM": 176.3}, {"member": "HF₂⁻", "note": "Direct.", "ωB97M-V": 163.4, "PBE0-D3(BJ)": 163.4, "r²SCAN-D4": 156.6, "LC-ωPBE-D3(BJ)": 175.8, "ωB97M-V in C-PCM": 161.4}, {"member": "H₂O₂, as an oxidant", "note": "Oxidation in several steps.", "ωB97M-V": 120.1, "PBE0-D3(BJ)": 107.2, "r²SCAN-D4": 88.6, "LC-ωPBE-D3(BJ)": 134.1, "ωB97M-V in C-PCM": 130.9}, {"member": "HO₂⁻, as an oxidant", "note": "Oxidation in several steps.", "ωB97M-V": 63.9, "PBE0-D3(BJ)": 65.7, "LC-ωPBE-D3(BJ)": 95.0, "ωB97M-V in C-PCM": 52.0}]}, {"quantity": "the path's highest free energy above the separate reactants at 25 °C, in kJ/mol", "methods_and_checks": ["Each cluster is a free molecule, whose name gives the bond that breaks after a dash, or as atoms 1 and 2 of its SMILES, and one step's rate isn't a film's etch rate. The functionals' values are def2-TZVPD single points by PySCF 2.15.1, in SMD water unless another continuum is named, on B3LYP-D4's structures, which a learned potential proposed, and with B3LYP-D4's vibrations. Any CCSD(T) is Psi4 1.11's DLPNO, with MP2's correction to the basis limit and ωB97M-V's solvation. The separate reactants are the cluster alone, and the etchant with its waters, each at 1 mol/L but for water, which is pure. Every method's barrier is along the path whose top is the lowest found by ωB97M-V, though it may start from a minimum beside that path, and every method's highest free energy is on that same path, which needn't be the lowest by the other methods. These calculations missed their check against measurements. ωB97M-V's barriers are 13 kJ/mol (17%) off on average for molecules in water, and order 49 of 53 clearly different pairs rightly, but its differences are about as far off as the measured ones are large. Against films' etch rates it's 27 kJ/mol (30%) off for Si, Ge and their compounds, and 44 (54%) too low for metals' oxides. It orders only 24 of 35 clear pairs of films rightly, and wrongly makes nitride faster than silica in dilute HF, and Ge slower than Si in H₂O₂.", {"for": ["OH⁻"], "about": "Water's own path also runs in such a bath, so a barrier above water's doesn't mean that this etchant slows the step."}, {"for": ["H₂O₂, as an oxidant", "HO₂⁻, as an oxidant"], "about": "In our oxidations by peroxides, ωB97M-V is on average 14 kJ/mol (about 12% of the barrier) above CCSD(T) at 100 highest saddles whose O–O is over 1.7 Å, by up to 49, but on average level with it at 292 shorter ones. So a barrier with a long O–O is probably too high, and its choice between two mechanisms with unlike O–O lengths is unreliable."}, {"for": ["H₂O₂, as an oxidant", "HO₂⁻, as an oxidant"], "about": "The products' complex is the lowest oxidised form that was found, which may lie further steps beyond the last saddle."}], "members": [{"member": "water", "ωB97M-V": 196.8, "PBE0-D3(BJ)": 198.0, "r²SCAN-D4": 199.5, "LC-ωPBE-D3(BJ)": 209.0, "ωB97M-V in C-PCM": 216.4}, {"member": "OH⁻", "ωB97M-V": 126.3, "PBE0-D3(BJ)": 126.4, "r²SCAN-D4": 131.6, "LC-ωPBE-D3(BJ)": 137.7, "ωB97M-V in C-PCM": 121.4}, {"member": "HF", "ωB97M-V": 172.1, "PBE0-D3(BJ)": 173.2, "r²SCAN-D4": 164.9, "LC-ωPBE-D3(BJ)": 180.2, "ωB97M-V in C-PCM": 182.5}, {"member": "F⁻", "ωB97M-V": 184.2, "PBE0-D3(BJ)": 189.8, "r²SCAN-D4": 188.4, "LC-ωPBE-D3(BJ)": 202.4, "ωB97M-V in C-PCM": 176.3}, {"member": "HF₂⁻", "ωB97M-V": 163.4, "PBE0-D3(BJ)": 163.4, "r²SCAN-D4": 156.6, "LC-ωPBE-D3(BJ)": 175.8, "ωB97M-V in C-PCM": 161.4}, {"member": "H₂O₂, as an oxidant", "ωB97M-V": 120.1, "PBE0-D3(BJ)": 107.2, "r²SCAN-D4": 88.6, "LC-ωPBE-D3(BJ)": 134.1, "ωB97M-V in C-PCM": 130.9}, {"member": "HO₂⁻, as an oxidant", "ωB97M-V": 63.9, "PBE0-D3(BJ)": 65.7, "LC-ωPBE-D3(BJ)": 95.0, "ωB97M-V in C-PCM": 52.0}]}, {"quantity": "the free energy of the whole reaction with the neutral reagent, between separate molecules with no explicit water at 25 °C, in kJ/mol", "methods_and_checks": ["Each cluster is a free molecule, whose name gives the bond that breaks after a dash, or as atoms 1 and 2 of its SMILES, and one step's rate isn't a film's etch rate. The functionals' values are def2-TZVPD single points by PySCF 2.15.1, in SMD water unless another continuum is named, on B3LYP-D4's structures, which a learned potential proposed, and with B3LYP-D4's vibrations. Any CCSD(T) is Psi4 1.11's DLPNO, with MP2's correction to the basis limit and ωB97M-V's solvation. The separate reactants are the cluster alone, and the etchant with its waters, each at 1 mol/L but for water, which is pure.", "Against eight measured equilibria, ωB97M-V's net reactions are 28 kJ/mol (109%) too favourable for the four in which HF replaces a borate's OH, and 6 (47%) off on average for the rest.", {"for": ["HF"], "about": "Against the NBS tables (Wagman et al., J. Phys. Chem. Ref. Data 11, Suppl. 2, 1982), ωB97M-V in SMD hydrates a lone HF 14 kJ/mol (43%) too weakly, and a water 4 kJ/mol (16%) too strongly, which by itself makes the side with HF too high."}], "members": [{"member": "water", "ωB97M-V": -3.8, "PBE0-D3(BJ)": 12.1, "r²SCAN-D4": 2.0, "LC-ωPBE-D3(BJ)": 5.4, "CCSD(T)": 4.0, "ωB97M-V in C-PCM": -3.7}, {"member": "HF", "ωB97M-V": -35.2, "PBE0-D3(BJ)": -17.0, "r²SCAN-D4": -30.0, "LC-ωPBE-D3(BJ)": -25.3, "CCSD(T)": -23.0, "ωB97M-V in C-PCM": -32.1}, {"member": "H₂O₂, as an oxidant", "ωB97M-V": -418.4, "PBE0-D3(BJ)": -397.1, "r²SCAN-D4": -407.7, "LC-ωPBE-D3(BJ)": -411.7, "CCSD(T)": -424.4, "ωB97M-V in C-PCM": -416.4}], "agreement": {"margin": 4.0, "all methods": {"on_each_member's_sign": {"agree": 2, "disagree": 0, "too_close_to_tell": 1}, "on_each_pair's_order": {"agree": 3, "disagree": 0}}, "PBE0-D3(BJ) against ωB97M-V": {"on_each_member's_sign": {"agree": 2, "disagree": 0, "too_close_to_tell": 1}, "on_each_pair's_order": {"agree": 3, "disagree": 0}, "mean_difference": 18.5, "mean_absolute_difference_as_percent_of_the_mean_size": 12.1, "mean_absolute_difference_in_changes_between_members_as_percent_of_their_mean_size": 1.3}, "r²SCAN-D4 against ωB97M-V": {"on_each_member's_sign": {"agree": 2, "disagree": 0, "too_close_to_tell": 1}, "on_each_pair's_order": {"agree": 3, "disagree": 0}, "mean_difference": 7.23, "mean_absolute_difference_as_percent_of_the_mean_size": 4.7, "mean_absolute_difference_in_changes_between_members_as_percent_of_their_mean_size": 1.3}, "LC-ωPBE-D3(BJ) against ωB97M-V": {"on_each_member's_sign": {"agree": 2, "disagree": 0, "too_close_to_tell": 1}, "on_each_pair's_order": {"agree": 3, "disagree": 0}, "mean_difference": 8.6, "mean_absolute_difference_as_percent_of_the_mean_size": 5.6, "mean_absolute_difference_in_changes_between_members_as_percent_of_their_mean_size": 0.8}, "CCSD(T) against ωB97M-V": {"on_each_member's_sign": {"agree": 2, "disagree": 0, "too_close_to_tell": 1}, "on_each_pair's_order": {"agree": 3, "disagree": 0}, "mean_difference": 4.67, "mean_absolute_difference_as_percent_of_the_mean_size": 5.7, "mean_absolute_difference_in_changes_between_members_as_percent_of_their_mean_size": 4.4}, "ωB97M-V in C-PCM against ωB97M-V": {"on_each_member's_sign": {"agree": 2, "disagree": 0, "too_close_to_tell": 1}, "on_each_pair's_order": {"agree": 3, "disagree": 0}, "mean_difference": 1.73, "mean_absolute_difference_as_percent_of_the_mean_size": 1.1, "mean_absolute_difference_in_changes_between_members_as_percent_of_their_mean_size": 0.7}}}]}